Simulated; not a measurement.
{"formula": "TcP3", "space_group": "Pnma", "property": "Seebeck coefficient against doping and temperature", "of": {"carriers": "electrons"}, "method": {"name": "Boltzmann equation at a constant relaxation time, on HSE06's bands with spin–orbit coupling, as our own script fitted them to its levels and r²SCAN's", "program": "The DFT code and BoltzTraP2 26.3.1", "known_error": "In our tests on 16 doped crystals with gaps under 1 eV in r²SCAN, it missed 66 measured coefficients by 20 μV/K in the median, and nine in ten by under 70. Our checks add no k-points between the lines that a note describes, so a value can occasionally be off by several times what they show, above all where many bands cross near an edge, as in a supercell."}, "notes": ["Each mass is that of one parabolic band with as many electrons and the same conductivity or Seebeck coefficient. Those are of the electrons alone, and count the undoped crystal's own among them.", "The values without an axis are for grains of all orientations side by side.", "While one sign of carrier conducts, the coefficient depends on how the relaxation time changes with energy, and not on its length. The second set of values has scattering in proportion to the density of states, which in doped crystals missed measurements by more, nearly always falling short, and sometimes had the wrong sign.", "Doping only moves the Fermi level in the static crystal's bands, which is crude at 10²¹ per cm³. Phonon drag and polarons are left out, and whether the crystal can be so doped or so heated isn't calculated."], "caution": "Some of these results are doubtful; see the notes after them.", "values": {"net_doping_per_cm3": [1e+18, 1e+19, 1e+20, 1e+21], "seebeck_coefficient_microvolt_per_K": {"300 K": [-492, -298, -143, -67], "600 K": [-642, -446, -264, -133], "900 K": [-372, -526, -344, -182]}, "seebeck_coefficient_with_scattering_by_density_of_states_microvolt_per_K": {"300 K": [-423, -228, -57, -30], "600 K": [-530, -333, -147, -50], "900 K": [-345, -406, -222, -92]}, "seebeck_coefficient_by_axis_microvolt_per_K": {"a": {"300 K": [-478, -284, -126, -37], "600 K": [-604, -408, -223, -85], "900 K": [-356, -470, -286, -121]}, "b": {"300 K": [-565, -373, -229, -104], "600 K": [-753, -556, -364, -186], "900 K": [-422, -611, -424, -232]}, "c": {"300 K": [-493, -300, -139, -60], "600 K": [-630, -434, -250, -118], "900 K": [-348, -507, -325, -164]}}, "conductivity_over_relaxation_time_1e18_per_ohm_m_s": {"300 K": [0.038, 0.37, 3.2, 19], "600 K": [0.027, 0.27, 2.5, 19], "900 K": [0.043, 0.22, 2.1, 19]}, "conductivity_over_relaxation_time_by_axis_1e18_per_ohm_m_s": {"a": {"300 K": [0.054, 0.53, 4.2, 18], "600 K": [0.032, 0.31, 2.8, 16], "900 K": [0.039, 0.21, 1.9, 13]}, "b": {"300 K": [0.0092, 0.094, 1.1, 18], "600 K": [0.015, 0.15, 1.6, 20], "900 K": [0.038, 0.2, 2.0, 23]}, "c": {"300 K": [0.05, 0.49, 4.3, 23], "600 K": [0.034, 0.34, 3.1, 22], "900 K": [0.05, 0.26, 2.5, 20]}}, "undoped_seebeck_coefficient_microvolt_per_K": {"600 K": -116, "900 K": -72}, "undoped_seebeck_coefficient_with_scattering_by_density_of_states_microvolt_per_K": {"600 K": -277, "900 K": -120}, "undoped_seebeck_coefficient_by_axis_microvolt_per_K": {"a": {"600 K": -194, "900 K": -86}, "b": {"600 K": -8, "900 K": -88}, "c": {"600 K": -101, "900 K": -49}}, "undoped_conductivity_over_relaxation_time_1e18_per_ohm_m_s": {"600 K": 0.00096, "900 K": 0.035}, "undoped_conductivity_over_relaxation_time_by_axis_1e18_per_ohm_m_s": {"a": {"600 K": 0.0011, "900 K": 0.032}, "b": {"600 K": 0.0006, "900 K": 0.032}, "c": {"600 K": 0.0012, "900 K": 0.043}}, "undoped_carriers_of_each_sign_per_cm3": {"600 K": 2e+16, "900 K": 8.8e+17}, "fermi_level_above_the_conduction_band_bottom_eV": {"300 K": [-0.08, -0.02, 0.06, 0.2], "600 K": [-0.24, -0.12, 0.01, 0.18], "900 K": [-0.4, -0.26, -0.07, 0.14]}, "conductivity_mass_in_electron_masses": {"300 K": [0.75, 0.76, 0.89, 1.4], "600 K": [1.1, 1.1, 1.1, 1.5], "900 K": [1.3, 1.3, 1.3, 1.5]}, "seebeck_mass_in_electron_masses": {"300 K": [0.99, 1.0, 1.2, 2.3], "600 K": [1.6, 1.6, 1.8, 2.6], "900 K": [2.1, 2.2, 2.2, 2.7]}, "highest_power_factor_over_relaxation_time_1e10_W_per_m_K2_s": {"300 K": 9.4, "600 K": 34, "900 K": 62}, "doping_at_that_power_factor_per_cm3": {"300 K": 5e+20, "600 K": 1e+21, "900 K": 1e+21}, "seebeck_coefficient_at_that_power_factor_microvolt_per_K": {"300 K": -89, "600 K": -133, "900 K": -182}, "with_a_coefficient_of_at_least_100_microvolt_per_K": {"highest_power_factor_over_relaxation_time_1e10_W_per_m_K2_s": {"300 K": 9.1}, "doping_at_that_power_factor_per_cm3": {"300 K": 4e+20}, "seebeck_coefficient_at_that_power_factor_microvolt_per_K": {"300 K": -100}}, "gap_of_these_bands_eV": 0.9}, "structure": {"cell": {"a": 15.386, "b": 3.118, "c": 5.14}, "sites": [["Tc", "4c", 0.1504, 0.25, 0.1501], ["P", "4c", 0.0127, 0.25, 0.3531], ["P", "4c", 0.2934, 0.25, 0.9788], ["P", "4c", 0.3817, 0.25, 0.322]], "relaxed_in": "r²SCAN", "starting_structure": "a calculated one from the Materials Project"}, "ground_state": {"method": "r²SCAN", "program": "dft", "energy_above_hull_meV_per_atom": 0, "magnetic_order": "none"}, "notes_on_the_results": {"notes": ["The bands are r²SCAN's, corrected by a fit to HSE06's own levels at 38 k-points. Near the edges the fit misses a point that is left out of it by about 6 meV, on average.", "The bands have a gap of 0.90 eV, against a gap of 0.48 eV in r²SCAN with spin–orbit coupling.", "The sums count the calculated bands' states within 1.2 eV of the band edges, with BoltzTraP2's limit on the Fermi function's argument (fd._FD_XMAX) set to 60. For the second set, our script finds the mean squared velocity at each energy in bins of 0.005 meV, on up to eight randomly shifted k-meshes.", "BoltzTraP2 interpolated the bands from 524 k-points that symmetry leaves distinct, and misses further points near the edges by about 2 meV. The crystal's lattice planes lie up to 15.4 Å apart, so each k-point near a band edge was put on a line of 16 across the zone, at right angles to those planes. As a check, the sums were repeated with lines of half as many, and with a Fourier series that is smoother from one line to the next, each time with other random shifts. That changes the given tables of Seebeck coefficients and conductivities by 3% or less, with a coefficient's size taken as at least 86 μV/K and at most 500.", "The undoped crystal's own electrons and holes change the coefficient by 10 μV/K or more up to 10¹⁹ per cm³ at 900 K, and the second set's often at heavier doping and lower temperature too. Those values hang on the gap, and on giving electrons and holes the same relaxation time.", "The undoped values hang on the gap, and the coefficient above all on the assumption that electrons and holes have the same relaxation time. At 600 K they hold only for a perfect crystal, since a real one's defects can outnumber so few carriers. At 300 K so few carriers cross the gap that they aren't given.", "The highest power factor is sought among the dopings of 10¹⁷ to 10²¹ per cm³ that give the coefficient the carriers' own sign, and leave the Fermi level within 0.5 eV of the gap. At 600 and 900 K it is still rising at one of those limits. At 300 K its coefficient is under 100 μV/K in size, so the carriers' own conduction of heat would leave a poor thermoelectric.", "The remaining notes are on the crystal's structure and ground state.", "Learned potentials relaxed some other structures of this formula and put them higher, and DFT didn't calculate them, so one may still be lower.", "At its size, the gap in r²SCAN is typically 20 to 40% too narrow, by our tests, and can be under half the real one."]}, "run_times": {"this_property": ["r²SCAN+SOC single point with band energies, 7 runs (16 atoms, 80 k-points): from 16 s (bands at 2 k-points) to 43 s (bands at 62 k-points) on 16 vCPUs (Intel Xeon), summing to 3.7 min.", "Gaussian-process model of a hybrid's correction to the bands, 3 runs: 1 s each on 4 vCPUs (AMD EPYC), summing to 3 s.", "HSE06+SOC single point with band energies, 2 runs (16 atoms, 18 k-points, light settings): 2.5 min (bands at 12 k-points) and 3.1 min (bands at 18 k-points) on 16 vCPUs (Intel Xeon).", "r²SCAN+SOC single point with band energies, 4 runs (16 atoms, 80 k-points): from 79 s to 96 s (both of those: bands at 92 k-points) on 16 vCPUs (Intel Xeon), summing to 5.6 min.", "BoltzTraP2, band interpolation and Boltzmann transport, 3 runs (16 atoms, 11 bands): from 14 s (290 irreducible k-points) to 27 s (524 irreducible k-points) on 4 vCPUs (AMD EPYC), summing to 64 s.", "Together these used 4.0 vCPU-hours."]}}